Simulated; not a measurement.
{"formula": "BaBiO(BO3)", "space_group": "C2/m", "property": "band gap", "method": {"name": "HSE06, without phonons or spin–orbit coupling, but for the values that name the coupling", "program": "dft", "known_error": "In our tests on crystals other than halides to which it gave 4 to 6 eV, HSE06 missed 14 measured band gaps by 0.4 eV on average, nearly always too narrow, and 28 edges of absorption by as much, either way."}, "notes": ["HSE06's band edges were sought on its k-mesh, at points where the ground state's bands lie at or near their edges, and where its own levels pointed to a narrower gap. So a place that symmetry doesn't fix is usually taken from those bands, and is only rough.", "The change that spin–orbit coupling makes to the gap is from HSE06 made self-consistent with it.", "Coordinates of k are in the reciprocal axes of the conventional cell."], "caution": "The crystal's structure or ground state is in some doubt; see the notes after the results.", "values": {"band_gap_eV": 4.14, "gap_type": "indirect", "valence_top_at": "near k = (0, 0.4, 0.5)", "conduction_bottom_at": "zone-boundary point k = (1, 0, 0)", "least_direct_gap_eV": 4.62, "least_direct_gap_at": "near k = (1, 0.2, 0)", "band_gap_with_spin_orbit_eV": 4.02, "least_direct_gap_with_spin_orbit_eV": 4.48}, "structure": {"cell": {"a": 13.175, "b": 5.163, "c": 6.571, "beta": 101.15}, "sites": [["Ba", "4i", 0.1755, 0, 0.2105], ["Bi", "4i", 0.4503, 0, 0.2396], ["B", "4i", 0.11, 0, 0.669], ["O", "4i", 0.0432, 0, 0.8062], ["O", "4i", 0.3431, 0, 0.9738], ["O", "8j", 0.1418, 0.2318, 0.5991]], "relaxed_in": "r²SCAN", "starting_structure": "a calculated one from the Open Quantum Materials Database"}, "ground_state": {"method": "r²SCAN", "program": "dft", "energy_above_hull_meV_per_atom": 16, "band_gap_eV": 3.44, "band_gap_with_spin_orbit_eV": 3.31, "magnetic_order": "none"}, "notes_on_the_results": {"notes": ["The remaining notes are on the crystal's structure and ground state.", "The crystal lies 16 meV per atom above another structure of this formula, one from the Materials Project in space group Pnma."]}, "run_times": {"this_property": ["HSE06 single point with band energies, 2 runs (14 atoms, 30 k-points): 11 s (bands at 2 k-points) and 13 s (bands at 4 k-points) on 16 vCPUs (AMD EPYC).", "HSE06+SOC single point with band energies (14 atoms, 30 k-points, bands at 2 k-points): 64 s on 16 vCPUs (AMD EPYC).", "Together these used 23 vCPU-minutes."]}}